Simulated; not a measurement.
{"formula": "CuMgO2", "space_group": "I4_1/amd", "property": "magnetic ordering temperature, exchange couplings and magnons", "method": {"name": "r²SCAN+U (U = 3 eV on Cu) fit to collinear orders' energies, with a classical Monte Carlo", "program": "The DFT code and UppASD 6.0.2", "known_error": "Our tests had too few crystals with such spins to give its error."}, "notes": ["These values belong to the calculated collinear order, which may well not be the real one, and another order would have others.", "The couplings are from the energies of collinear orders, with the relaxed crystal held. 14 runs were made, in cells of up to 32 atoms. The k-meshes have 32 to 75 points.", "Without a U, this fit gave KCuF₃ five times its measured temperature, so with spins on Cu its temperatures may be far too high.", "The model leaves out anisotropy, which can hold a collinear order against a small gain.", "The Curie–Weiss temperature is much rougher than an ordering temperature, and can have the wrong sign where couplings compete.", "A coupling's neighbours are the number of such pairs that an atom of its first site has, on average.", "With the same couplings, quantum spins S would have mean-field and Curie–Weiss temperatures (S + 1)/S times as large as these classical ones.", "With a U the couplings and magnons may still be too strong. Classical spins order too low, which can hide that in the temperature.", "The remaining notes are on the crystal's structure and ground state.", "In our tests on ten oxides and oxychlorides of divalent Cu, the gap in r²SCAN with a U missed measured ones by 0.4 eV on average, and was from 1.0 too narrow to 0.4 too wide.", "r²SCAN+U can choose the wrong magnetic order, or give one to a crystal that really has none."], "caution": "Some of these results are doubtful; see the notes after them.", "structure": {"origin_choice": 2, "cell": {"a": 5.693, "c": 9.537}, "sites": [["Cu", "8c", 0, 0, 0], ["Mg", "8d", 0, 0, 0.5], ["O", "16h", 0, 0.0121, 0.7227]], "relaxed_in": "r²SCAN+U (U = 3 eV on Cu)", "starting_structure": "a calculated one from the Alexandria database"}, "values": {"neel_temperature_K": null, "mean_field_temperature_K": null, "curie_weiss_temperature_K": 20, "model_keeps_the_order": false, "magnon_bandwidth_meV": null, "mean_spins_with_what_they_induce_μB": {"Cu": 1.0}, "chief_couplings": [{"pair": "Cu–Cu", "distance_Å": 2.85, "neighbours": 2, "spins": "parallel", "J_meV": 7.55}, {"pair": "Cu–Cu", "distance_Å": 3.12, "neighbours": 4, "spins": "opposed", "J_meV": -1.16}, {"pair": "Cu–Cu", "distance_Å": 5.09, "neighbours": 8, "spins": "opposed", "J_meV": 0.06}, {"pair": "Cu–Cu", "distance_Å": 5.69, "neighbours": 2, "spins": "parallel", "J_meV": -1.76}, {"pair": "Cu–Cu", "distance_Å": 5.69, "neighbours": 2, "spins": "parallel", "J_meV": -1.26}, {"pair": "Cu–Cu", "distance_Å": 6.24, "neighbours": 4, "spins": "parallel", "J_meV": 0.08}]}, "ground_state": {"method": "r²SCAN+U", "program": "dft", "energy_above_hull_meV_per_atom": 31, "magnetic_order": "antiferromagnetic"}, "notes_on_the_results": {"notes": ["They are fitted to E = −Σ J e·e over pairs of unit vectors, so a positive J favours parallel spins. There are 7 couplings, out to 6.2 Å, which take in those of longer bonds. Of the couplings, 1 is too small to tell from none, and taken as none. The fit has no separate term for one bond within that reach, at 6.24 Å, so its coupling is either missing or taken in by others. The fit misses the energies by 0.01 meV per spin, where those energies span 17 meV per spin.", "All of one atom's couplings add up to: Cu +13.5 meV. In such a sum each counts as positive where it favours this order. In the model, parallel spins lie 4.1 meV per spin above this order, with the structure held.", "Cooled in UppASD, the model ends in a spiral or canted state, 0.69 meV per spin below this order. That gain is 9.3% of the cooled state's energy. In that state the Cu–Cu pairs at 3.12 Å that are opposed in this order have a mean cosine of −0.43, and the Cu–Cu pairs at 5.69 Å that are parallel in this order have a mean cosine of +0.04.", "In a classical Monte Carlo (UppASD) the cooled state orders at 12 K, against 58 K in mean field. Since that state isn't the collinear order that was calculated, neither of its temperatures is given as a value."]}, "run_times": {"this_property": ["r²SCAN+U single point, 9 runs (spin-polarised): from 12 s (16 atoms, 75 k-points) to 39 s (32 atoms, 32 k-points) on 4 vCPUs (AMD EPYC), summing to 4.0 min.", "r²SCAN+U single point, 5 runs (32 atoms, 32 k-points, spin-polarised): 14 to 23 s each on 16 vCPUs (AMD EPYC), summing to 93 s.", "UppASD, classical Heisenberg Monte Carlo temperature scan with the model's ground state (4 spins and 44 couplings per cell, supercells of some thousands of spins): 44 s on 16 vCPUs (AMD EPYC).", "Together these used 52 vCPU-minutes."]}}